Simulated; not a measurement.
{"formula": "Na5V3Cl12", "space_group": "P-62m", "property": "relaxed structure and formation energy", "method": {"name": "r²SCAN+U (U = 1 eV on V)", "program": "dft", "known_error": "On oxides and halides with a U in our tests, it missed measured formation enthalpies by 0.03 eV per atom and volumes by 1% on average. Its competing phases and elements may have used any of our builds. Put on one zero, their energies agreed within 0.13 meV per atom in nine of ten, but about one magnetic run in fifty ended in another state."}, "notes": ["A learned potential took the relaxation's first steps, and DFT finished it. No distortion of lower symmetry was looked for, except any that an order of spins or orbitals brings, so the crystal may be unstable against one.", "The hull is built from a list of measured and predicted phases of these elements, in the same method. Most of those were relaxed by a learned potential and then loosely by DFT, which in a few left the potential's cell as it was.", "The energies of the metals with a U, and of O₂, F₂ and Cl₂, each have a shift that is fitted to measured formation enthalpies.", "The states at the Fermi level are averaged over about 0.1 eV.", "A label such as Na1 counts that element's sites, in the structure's order.", "The formation energy is relative to bcc Na, V's fitted energy and Cl₂'s fitted energy.", "Our list of phases has no other structure of this formula, so none was compared.", "r²SCAN+U can choose the wrong magnetic order, or give one to a crystal that really has none."], "caution": "Some of these results are doubtful; see the notes after them.", "structure": {"cell": {"a": 11.654, "c": 3.726}, "sites": [["Na", "2c", "1/3", "2/3", 0], ["Na", "3f", 0.2924, 0, 0], ["V", "3g", 0.677, 0, 0.5], ["Cl", "3f", 0.5389, 0, 0], ["Cl", "3f", 0.8196, 0, 0], ["Cl", "6k", 0.2013, 0.4441, 0.5]], "relaxed_in": "r²SCAN+U (U = 1 eV on V)", "before_relaxation": {"source": "a guess, made by putting other elements into another crystal's structure, and relaxing or resizing it with learned potentials", "space_group": "P-62m", "cell": {"a": 11.656, "c": 3.72}, "sites": [["Na", "2c", "1/3", "2/3", 0], ["Na", "3f", 0.2921, 0, 0], ["V", "3g", 0.6755, 0, 0.5], ["Cl", "3f", 0.5371, 0, 0], ["Cl", "3f", 0.8187, 0, 0], ["Cl", "6k", 0.2023, 0.445, 0.5]]}}, "values": {"formation_energy_eV_per_atom": -1.826, "energy_above_hull_meV_per_atom": 4, "band_gap_eV": 0.0, "states_at_fermi_level_per_eV_per_atom": 0.32, "unenhanced_sommerfeld_coefficient_mJ_per_K2_per_mol_of_atoms": 0.76, "density_g_per_cm3": 2.63, "volume_Å3_per_atom": 21.91, "magnetic_order": "ferromagnetic", "kind_of_order_is_decided_in_this_method": false, "net_moment_μB_per_formula_unit": 8.0, "dimensions_of_bonding": 3, "is_polar": false, "nearest_neighbours_Å": {"V–Cl": 2.45, "Na–Cl": 2.82}, "neighbours": {"Na1": "9 Cl (6 at 2.93 and 3 at 3.39 Å)", "Na2": "7 Cl (4 at 2.82, 1 at 2.87 and 2 at 2.98 Å)", "V": "6 Cl (2 at 2.45, 2 at 2.46 and 2 at 2.50 Å) [VCl₆ octahedron, angles 83 to 98°]", "Cl1": "2 V at 2.46 Å (98° apart) and 3 Na (1 at 2.87 and 2 at 3.39 Å)", "Cl2": "2 V at 2.50 Å (97° apart) and 2 Na at 2.98 Å", "Cl3": "1 V at 2.45 Å and 4 Na (2 at 2.82 and 2 at 2.93 Å)"}, "shortest_distances_of_other_pairs_Å": {"Na–Na": 3.73, "V–V": 3.73}, "lowest_mixture_of_other_formulas": [{"formula": "Na6VCl8", "space_group": "Fm-3m", "share_of_atoms": 0.5, "formation_energy_eV_per_atom": -1.996, "structure_is_by_analogy": true}, {"formula": "NaV2Cl6", "space_group": "P-31m", "share_of_atoms": 0.45, "formation_energy_eV_per_atom": -1.67, "structure_is_from": "Alexandria"}, {"formula": "VCl2", "space_group": "P-3m1", "share_of_atoms": 0.05, "formation_energy_eV_per_atom": -1.615, "structure_is_from": "the Materials Project"}], "energy_above_that_mixture_meV_per_atom": 4}, "notes_on_the_results": {"notes": ["Through its 9 Cl, Na1 shares faces with 5 Na, edges with 6 V, and corners with 9 Na. Through its 7 Cl, Na2 shares faces with 2 Na, edges with 2 Na and 4 V, and corners with 6 Na and 2 V. Through its 6 Cl, V shares edges with 8 Na and 2 V, and corners with 2 Na.", "The relaxed crystal is itself among the listed phases, one built by analogy with a form of K₅V₃Cl₁₂.", "The magnetic order is undecided, since the lowest states are too close to rank with confidence.", "Occupations of the d shells' natural orbitals, out of 1 for each spin, with U = 1 eV on V: V, majority 0.99 × 2, 0.71, 0.21, 0.19 and minority 0.16, 0.15, 0.04 × 2, 0.03.", "The electrons with a U may settle in several states, and this is the lowest that a search found in this cell.", "The crystal comes out as a metal with its U, which suits insulators: a U favours moments, and an order of charges or orbitals that would open a gap can be missed."]}, "run_times": {"relaxation_and_ground_state": ["The learned potential PET-OMat, first guess at the structure, which DFT may not use (20 atoms): 14 s on 4 vCPUs (AMD EPYC).", "r²SCAN+U single point, 7 runs (20 atoms): from 15 s (24 k-points, spin-polarised) to 82 s (90 k-points, spin-polarised, light settings) on 4 vCPUs (Intel Xeon), summing to 5.0 min.", "r²SCAN+U single point, 15 runs (spin-polarised): from 24 s (20 atoms, 81 k-points, light settings) to 3.1 min (40 atoms, 234 k-points) on 16 vCPUs (Intel Xeon), summing to 17 min.", "r²SCAN+U search for the lowest filling of the orbitals, 2 runs (20 atoms, 16 k-points, spin-polarised, light settings): 43 s to 2.4 min each on 4 vCPUs (Intel Xeon).", "r²SCAN+U relaxation, 2 runs (spin-polarised): 69 s (40 atoms, 80 k-points, 4 steps) and 76 s (20 atoms, 160 k-points, 5 steps) on 16 vCPUs (Intel Xeon).", "r²SCAN+U single point with band energies, 2 runs (20 atoms, 468 k-points, spin-polarised): 42 s (bands at 6 k-points) and 1.9 min (bands at 70 k-points) on 16 vCPUs (Intel Xeon).", "Together these used 6.4 vCPU-hours."]}}